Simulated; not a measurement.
{"formula": "V3NiP2", "space_group": "Pm", "property": "relaxed structure and formation energy", "method": {"name": "r²SCAN", "program": "dft", "known_error": "On magnetic metals in our tests, it missed measured formation enthalpies by 0.08 eV per atom and volumes by 2% on average. Its competing phases and elements may have used any of our builds. Put on one zero, their energies agreed within 0.13 meV per atom in nine of ten, but about one magnetic run in fifty ended in another state."}, "notes": ["A learned potential took the relaxation's first steps, and DFT finished it. No distortion of lower symmetry was looked for, except any that an order of spins or orbitals brings, so the crystal may be unstable against one.", "The hull is built from a list of measured and predicted phases of these elements, in the same method. Most of those were relaxed by a learned potential and then loosely by DFT, which in a few left the potential's cell as it was.", "In our tests the cohesive energies of 22 transition metals missed by 0.4 eV per atom on average, and a compound carries its elements' errors in proportion.", "The states at the Fermi level are averaged over about 0.1 eV.", "A label such as V1 counts that element's sites, in the structure's order.", "The formation energy is relative to bcc V, ferromagnetic fcc Ni and black P (measured enthalpies usually start from red P or else from white P, which lies higher).", "The relaxed crystal is itself among the listed phases, one from the Materials Project."], "caution": "Some of these results are doubtful; see the notes after them.", "values": {"formation_energy_eV_per_atom": -0.838, "energy_above_hull_meV_per_atom": 17, "cohesive_energy_eV_per_atom": 5.08, "band_gap_eV": 0.0, "states_at_fermi_level_per_eV_per_atom": 0.64, "unenhanced_sommerfeld_coefficient_mJ_per_K2_per_mol_of_atoms": 1.51, "density_g_per_cm3": 6.29, "volume_Å3_per_atom": 12.03, "magnetic_order": "antiferromagnetic", "kind_of_order_is_decided_in_this_method": true, "net_moment_μB_per_formula_unit": 0.0, "dimensions_of_bonding": 3, "is_polar": true, "nearest_neighbours_Å": {"Ni–P": 2.2, "V–P": 2.33}, "neighbours": {"V1": "5 P (2 at 2.45, 1 at 2.52 and 2 at 2.53 Å), 7 V (4 at 2.65 to 2.73 and 3 at 3.09 to 3.19 Å) and 2 Ni at 2.88 Å", "V2 and V4": "5 P at 2.38 to 2.49 Å, 4 Ni at 2.63 to 2.81 Å and 8 V (2 at 2.62 to 2.70 and 6 at 3.12 to 3.33 Å)", "V3": "5 P (2 at 2.47 and 3 at 2.50 Å), 4 Ni (2 at 2.67 and 2 at 2.69 Å) and 7 V (2 at 2.67 and 5 at 3.09 to 3.31 Å)", "V5": "5 P (2 at 2.47, 2 at 2.54 and 1 at 2.61 Å), 7 V (4 at 2.65 to 2.70 and 3 at 3.13 to 3.19 Å) and 2 Ni at 2.80 Å", "V6": "5 P (2 at 2.52, 2 at 2.53 and 1 at 2.55 Å), 9 V (4 at 2.69 to 2.70 and 5 at 3.15 to 3.33 Å) and 2 Ni at 2.69 Å", "V7 and V8": "4 P at 2.33 to 2.39 Å, 7 V at 2.62 to 2.73 Å and 1 Ni at 2.72 to 2.75 Å [VP₄ tetrahedron, angles 90 to 119°]", "V9": "4 P (2 at 2.35, 1 at 2.40 and 1 at 2.43 Å), 6 V (2 at 2.65, 2 at 2.67 and 2 at 2.70 Å) and 2 Ni at 2.66 and 2.68 Å [VP₄ tetrahedron, angles 90 to 119°]", "Ni1": "4 P (1 at 2.20, 2 at 2.25 and 1 at 2.27 Å), 7 V at 2.68 to 2.81 Å and 1 Ni at 2.78 Å [NiP₄ tetrahedron, angles 95 to 119°]", "Ni2": "4 P (2 at 2.25, 1 at 2.28 and 1 at 2.29 Å), 7 V at 2.63 to 2.79 Å and 1 Ni at 2.78 Å [NiP₄ tetrahedron, angles 95 to 118°]", "Ni3": "4 P (2 at 2.21, 1 at 2.23 and 1 at 2.29 Å) and 8 V at 2.69 to 2.88 Å [NiP₄ tetrahedron, angles 97 to 115°]", "P1 and P3": "2 Ni at 2.21 to 2.29 Å and 7 V at 2.33 to 2.55 Å", "P2": "4 Ni at 2.25 Å and 5 V at 2.35 to 2.61 Å", "P4 and P5": "1 Ni at 2.20 to 2.23 Å and 8 V at 2.37 to 2.54 Å", "P6": "2 Ni at 2.28 and 2.29 Å and 7 V (1 at 2.39, 4 at 2.49 and 2 at 2.53 Å)"}, "lowest_mixture_of_other_formulas": [{"formula": "V5Ni4P4", "space_group": "I4/m", "share_of_atoms": 0.542, "formation_energy_eV_per_atom": -0.809, "structure_is_by_analogy": true}, {"formula": "V12P7", "space_group": "P-6", "share_of_atoms": 0.396, "formation_energy_eV_per_atom": -0.916, "structure_is_from": "the Materials Project"}, {"formula": "V2P", "space_group": "Pnma", "share_of_atoms": 0.062, "formation_energy_eV_per_atom": -0.871, "structure_is_from": "the Materials Project"}], "energy_above_that_mixture_meV_per_atom": 17}, "structure": {"cell": {"a": 6.127, "b": 3.312, "c": 10.676, "beta": 90.11}, "sites": [["V", "1a", 0, 0, 0], ["V", "1a", -0.0034, 0, 0.4235], ["V", "1a", 0.0839, 0, 0.7144], ["V", "1a", 0.484, 0, 0.5086], ["V", "1a", 0.505, 0, 0.926], ["V", "1a", 0.5846, 0, 0.2193], ["V", "1b", 0.3166, 0.5, 0.3438], ["V", "1b", 0.3203, 0.5, 0.0885], ["V", "1b", 0.8171, 0.5, 0.837], ["Ni", "1b", 0.4308, 0.5, 0.7185], ["Ni", "1b", 0.8233, 0.5, 0.5875], ["Ni", "1b", 0.931, 0.5, 0.2173], ["P", "1a", 0.1689, 0, 0.2157], ["P", "1a", 0.6771, 0, 0.7027], ["P", "1b", 0.1934, 0.5, 0.5554], ["P", "1b", 0.2021, 0.5, 0.877], ["P", "1b", 0.7027, 0.5, 0.0544], ["P", "1b", 0.6996, 0.5, 0.3861]], "relaxed_in": "r²SCAN", "before_relaxation": {"source": "a calculated one from the Materials Project", "space_group": "Pm", "cell": {"a": 6.141, "b": 3.325, "c": 10.683, "beta": 90.29}, "sites": [["V", "1a", 0, 0, 0], ["V", "1a", 0.0041, 0, 0.4201], ["V", "1a", 0.0922, 0, 0.7141], ["V", "1a", 0.492, 0, 0.506], ["V", "1a", 0.5016, 0, 0.9198], ["V", "1a", 0.5948, 0, 0.2155], ["V", "1b", 0.3242, 0.5, 0.3419], ["V", "1b", 0.3253, 0.5, 0.086], ["V", "1b", 0.8223, 0.5, 0.8345], ["Ni", "1b", 0.437, 0.5, 0.7149], ["Ni", "1b", 0.8312, 0.5, 0.5853], ["Ni", "1b", 0.9395, 0.5, 0.2138], ["P", "1a", 0.1795, 0, 0.2137], ["P", "1a", 0.6845, 0, 0.7003], ["P", "1b", 0.1985, 0.5, 0.5521], ["P", "1b", 0.2039, 0.5, 0.8752], ["P", "1b", 0.705, 0.5, 0.0502], ["P", "1b", 0.7069, 0.5, 0.3825]]}}, "notes_on_the_results": {"notes": ["Through its 4 to 5 P, each V shares edges with 6 to 10 V and 1 to 4 Ni, and corners with 10 to 14 V (V–P–V 90 to 143°) and 2 to 6 Ni. Through its 4 P, Ni1 shares edges with 7 V and 1 Ni, and corners with 11 V and 5 Ni (Ni–P–Ni 95 to 148°). Through its 4 P, Ni2 shares edges with 7 V and 1 Ni, and corners with 10 V and 6 Ni (Ni–P–Ni 95 to 148°). Through its 4 P, Ni3 shares edges with 8 V, and corners with 13 V and 3 Ni (Ni–P–Ni 97 to 122°).", "Learned potentials relaxed some other structures of this formula and put them higher, and DFT didn't calculate them, so one may still be lower. The nearest is in space group Pmc2_1, and is estimated to lie about 35 meV per atom higher.", "DFT often gives a metal weak moments that the real one lacks, so this one's may not be real."]}, "run_times": {"relaxation_and_ground_state": ["The learned potential PET-OMat, first guess at the structure, which DFT may not use (18 atoms): 9 s on 4 vCPUs (AMD EPYC).", "r²SCAN single point, 3 runs (18 atoms): from 27 s (144 k-points, light settings) to 47 s (48 k-points, spin-polarised) on 4 vCPUs (AMD EPYC), summing to 2.0 min.", "r²SCAN single point, 22 runs: from 21 s (18 atoms, 144 k-points, spin-polarised, light settings) to 2.8 min (36 atoms, 240 k-points, spin-polarised) on 16 vCPUs (AMD EPYC), summing to 17 min.", "r²SCAN relaxation, 4 runs: from 26 s (18 atoms, 180 k-points, 5 steps) to 2.2 min (36 atoms, 96 k-points, spin-polarised, 5 steps) on 16 vCPUs (AMD EPYC), summing to 5.2 min.", "r²SCAN single point with band energies (36 atoms, 240 k-points, bands at 158 k-points, spin-polarised): 4.9 min on 16 vCPUs (AMD EPYC).", "Together these used 7.4 vCPU-hours."]}}